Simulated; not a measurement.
{"formula": "CaMg3(CO3)4", "space_group": "R32", "property": "large polarons", "method": {"name": "r²SCAN, by Fröhlich's model and Feynman's solution of it, from the band masses, the Born charges and the vibrations at Γ", "program": "dft", "known_error": "In our tests on six simple semiconductors and halides, the electrons' coupling lay within 20% of the value that follows from measurements in five (listed by Devreese, arXiv:cond-mat/0004497) and was half of it in CuCl (whose measured phonon we took from memory), and holes, edges of d or f bands and compounds of Pb, Bi or Po weren't tested."}, "notes": ["Masses are in electron masses, at the polar phonons' energy from each band edge, and α is the Fröhlich coupling. The model leaves out short-range forces, which can trap a carrier whatever its α.", "Here k is in the reciprocal vectors of the cell that is given.", "The remaining notes are on the crystal's structure and ground state.", "The gap in r²SCAN is typically 20 to 30% too narrow, by our tests."], "values": {"electron_frohlich_coupling": 5.35, "electron_polaron_binding_meV": 324, "electron_polaron_mass_m_e": 7.6, "hole_frohlich_coupling": null, "hole_polaron_binding_meV": null, "hole_polaron_mass_m_e": null, "mean_longitudinal_polar_phonon_meV": 56}, "structure": {"cell": {"a": 9.507, "c": 7.773}, "sites": [["Ca", "3a", 0, 0, 0], ["Mg", "9d", 0.5438, 0, 0], ["C", "3b", 0, 0, 0.5], ["C", "9e", 0.4553, 0, 0.5], ["O", "9e", 0.5909, 0, 0.5], ["O", "9e", 0.8649, 0, 0.5], ["O", "18f", 0.0106, 0.2088, 0.1826]], "relaxed_in": "r²SCAN", "starting_structure": "a measured one from the Crystallography Open Database"}, "ground_state": {"method": "r²SCAN", "program": "dft", "energy_above_hull_meV_per_atom": 5, "magnetic_order": "none"}, "notes_on_the_results": {"notes": ["ε∞ is 2.64 and ε₀ is 8.02, and 1/ε∞ − 1/ε₀, as a mean over directions, is 0.255. The longitudinal polar modes that screen most lie between 15 and 199 meV. One mean stands for them only roughly.", "Electrons, at a point near k = (0, 0.01, 0.7): the conductivity mass is 1.6, and α uses ⟨√m⟩² = 1.5. Summed over the polar modes, α is 5.35, and with a mean phonon of 56 meV the length √(ħ/2mω) is 6.8 Å. The polaron is bound by 324 meV, and its mass is 7.6.", "Holes, at Γ: the conductivity mass is 33, and α uses ⟨√m⟩² = 17. Summed over the polar modes, α is 18.55, and with a mean phonon of 54 meV the length √(ħ/2mω) is 2.0 Å. The polaron is bound by 2130 meV, and its mass is 72000. By direction and band, the masses run from about 11 to 57 or more, so one mass stands for them only roughly. The polaron's binding and mass are unsure, since so strongly coupled a carrier may well trap itself and hop, which a large polaron's model doesn't describe. Many carriers would lie further from the edge than the band was followed, so the conductivity mass and the polaron's mass are rough. None of these numbers for the holes counts as a value, since in r²SCAN another valley at the zone-boundary point k = (0, 1, 0.5), or a flat stretch of the band, lies within 0.05 eV of their edge, and the model leaves that out.", "Each band within 0.12 eV of an edge is calculated out to 0.4 Å⁻¹ from it, and interpolated smoothly between the calculated directions. The conductivity mass is from the carriers' mean squared speed in those bands, by Boltzmann's weights. Their kT is set to two fifths of the phonons' energy, so that a parabolic band's current would be carried at that energy.", "For the coupling and the range of masses, a band is taken as a parabola in each direction, which understates α and the polaron's mass where it flattens further out. Where it doesn't reach the phonons' energy, the parabola is fitted where it comes nearest to that, and is rough. In the coupling, a split-off band counts by its Boltzmann factor at 300 K, or is left out if it's over 0.04 eV away and flat in some direction. A polaron's mass is the conductivity mass times the factor that Feynman's whole solution gives for the ellipsoid that best fits its band."]}, "run_times": {"this_property": ["r²SCAN DFPT Γ-point phonons, permittivity and Born charges with their ground state (20 atoms, 54 k-points, 54-point k-mesh for the density and further k-points of its own for the field's response): 31 s on 16 vCPUs (AMD EPYC).", "r²SCAN single point with band energies, 2 runs (20 atoms, 54 k-points): 9 s (bands at 56 k-points) and 20 s (bands at 204 k-points) on 16 vCPUs (AMD EPYC).", "r²SCAN single point with band energies, 4 runs (20 atoms, 54 k-points): from 9 s (bands at 1 k-point) to 16 s (bands at 27 k-points) on 4 vCPUs (AMD EPYC), summing to 45 s.", "Together these used 19 vCPU-minutes."]}}